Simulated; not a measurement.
{"formula": "Ca4Sn3GeN8", "space_group": "R-3m", "property": "lattice thermal conductivity", "of": {"temperature_K": 600}, "method": {"name": "the phonons' Boltzmann equation with three-phonon, four-phonon and isotope scattering, and wave-like tunnelling between branches, on forces from r²SCAN", "program": "The DFT code, phono3py 4.13 and FourPhonon 1.3, with our own scripts for the force constants", "known_error": "In our tests near 300 K, some in PBEsol, crystals that were too anharmonic for this method or had imaginary modes came out at 0.3 to 4 times the measured value."}, "notes": ["Sn and Ge are ordered here on sites with like surroundings, over which a real sample may mix them at random. The conductivity is the ordered model's. Scattering by disorder is left out, so the disordered alloy's may be several times lower, above all where it mixes unlike masses.", "An element's sites are numbered in the order in which the structure lists them.", "Wavevectors q are in the reciprocal axes of the conventional cell.", "The values leave out spin–orbit coupling.", "The remaining notes are on the crystal's structure and ground state.", "The gap in r²SCAN is typically 20 to 30% too narrow, by our tests."], "caution": "Some of these results are doubtful; see the notes after them.", "values": {"conductivity_W_per_m_K": null}, "structure": {"cell": {"a": 6.531, "c": 16.426}, "sites": [["Ca", "3a", 0, 0, 0], ["Ca", "9e", 0.5, 0, 0], ["Sn", "9d", 0.5, 0, 0.5], ["Ge", "3b", 0, 0, 0.5], ["N", "6c", 0, 0, 0.2392], ["N", "18h", 0.1616, 0.8384, 0.5708]], "relaxed_in": "r²SCAN", "starting_structure": "a calculated one from the Alexandria database"}, "ground_state": {"method": "r²SCAN", "program": "dft", "energy_above_hull_meV_per_atom": 102, "magnetic_order": "none"}, "notes_on_the_results": {"notes": ["The conductivity isn't settled, since at 600 K the calculated widths of its phonons are on average 11.3% of their frequencies, and we trust this perturbation theory only up to 8%. The fitted force constants give no imaginary phonon.", "The solution itself came to 2.08 W/(m K), as a mean over directions. That and the figures below may be far off, and count as no values. In our tests, crystals that were too anharmonic mostly came out at 0.4 to 0.9 times their measured conductivities, but CuI at 4 times. The force constants were fitted to the forces in 84 randomly displaced supercells, with Born charges found by perturbation theory with r²SCAN.", "By direction, the solution came to 2.21 W/(m K) in the plane of a and b, and 1.83 along c.", "The heat capacity is 3.08 MJ/(m³ K). In displacements as large as classical thermal motion's, the cubic forces are 17% of the harmonic ones. The strongest bonds set that figure, which says little of a loosely held atom. Over all the modes, most of which carry little heat, the phonons' widths are on average 11.3% of their frequencies. Four-phonon collisions make 22% of the scattering of those that carry the heat.", "Half of the heat is carried by phonons below 83 cm⁻¹, and nine tenths below 306, in a spectrum that reaches 636. Half is carried by free paths of over 3.4 nm, in modes that hold 0.71% of the heat capacity. Half is carried by phonons that are faster than 3.8 km/s, and half by those that live longer than 1.1 ps. These medians follow whichever modes still carry the heat, so more scattering can raise them.", "By frequency, in steps of 50 cm⁻¹ from zero, the shares of the heat are 17, 36, 8, 10, 14, 4, 6, 0 and 1%, with 4% above 450. By branch, counted from the lowest at each wavevector, the first 6 carry 10, 19, 27, 1, 2 and 1%, and the other 42 together 40%.", "These are the 8 modes with the largest shares of the heat on this mesh of 441 wavevectors, each with its number of equivalent wavevectors, its frequency, speed and lifetime, and their joint share: branch 3 at q = (0, 0, 1/3), ×2, 50 cm⁻¹, 7.3 km/s, 21 ps, 12.4%; branch 3 at q = (1/7, 0, 0), ×6, 61 cm⁻¹, 7.1 km/s, 3.4 ps, 6.9%; branch 2 at q = (0, 1/7, 1/3), ×6, 49 cm⁻¹, 4.3 km/s, 7.5 ps, 4.7%; branch 3 at q = (1/7, 0, 1/3), ×6, 78 cm⁻¹, 6.8 km/s, 2.0 ps, 3.0%; branch 2 at q = (1/7, 0, 1/3), ×6, 46 cm⁻¹, 4.3 km/s, 4.0 ps, 2.4%; branch 1 at q = (1/7, 0, 0), ×6, 33 cm⁻¹, 3.9 km/s, 3.8 ps, 2.4%; branch 1 at q = (0, 1/7, 1/3), ×6, 47 cm⁻¹, 4.0 km/s, 4.0 ps, 2.1%; branch 2 at q = (1/7, 0, 0), ×6, 34 cm⁻¹, 3.9 km/s, 3.1 ps, 1.9%. The modes nearest Γ also stand for the longer waves that the mesh misses, so their shares, and those of the lowest frequencies, depend on the mesh. The four-phonon rates are sampled at random, so the lifetime and share of a mode that is scattered mostly that way can be far off.", "It would be 27% higher without four-phonon scattering, the same with one isotope of each element, and the same by relaxation times. Tunnelling between modes gives 37% of it, or 0.77 W/(m K), which is left out of the shares of the heat above. Our own correction for the longest sound waves, which phono3py's mesh samples poorly, gives 9% of the conductivity. In grains of 100 nm, whose walls scatter every phonon, it is 1.88 W/(m K), or 90% as much. That includes 0.77 W/(m K) of tunnelling, which was calculated again with the walls' scattering added to the modes' widths. Of the heat in those grains, tunnelling aside, half is carried below 125 cm⁻¹ and nine tenths below 317, and the lowest three branches carry 49%. With tunnelling, the conductivity within such a grain is 2.11 W/(m K) along a, 2.11 along b and 1.42 along c. Tunnelling isn't calculated again for the mean values without four-phonon scattering and with one isotope of each element, but is held at 0.77 W/(m K).", "By the fitted force constants, the lowest optical mode at Γ is 104 cm⁻¹, moving the atoms mostly perpendicular to c, with 53% of its kinetic energy on Ge, 22% on Sn and 19% on Ca (11% on Ca1); and the lowest mode of the waves that double the cell, at q = (0, 0, 3/2), is 79 cm⁻¹, moving the atoms mostly perpendicular to c, with 60% of its kinetic energy on Sn and 36% on Ge. A mode can be low because its atoms are heavy, so these shares needn't show which atom is held most loosely.", "At 600 K its phonons are strongly damped. Heat then also shifts their frequencies, which is left out, and can change the value by a third or more. This cell is nearly made up of copies of a smaller one, whose branches it folds together, so tunnelling's share isn't settled. In our test, on structures that a learned potential relaxed and with its forces, practically pure MgO, Si and AlN in cells of 16 to 64 atoms got 11 to 25% less conductivity than in their own cells, and up to 22% of it counted as tunnelling, against under 1%.", "A separate calculation of its harmonic spectrum, by frozen waves, found no imaginary mode at its own wavevectors."]}, "run_times": {"this_property": ["Drawing of randomly displaced supercells: 2 s on 4 vCPUs (AMD EPYC).", "r²SCAN single point, 86 runs: from 12 s (48 atoms, 12 k-points) to 55 s (80 atoms, 12 k-points) on 16 vCPUs (Intel Xeon), summing to 37 min.", "r²SCAN single point, 2 runs (48 atoms, 9 k-points): 55 to 56 s each on 4 vCPUs (Intel Xeon).", "r²SCAN DFPT permittivity and Born charges with their ground state (16 atoms, 4×4×4 k-mesh, further k-points of its own for the field's response): 45 s on 16 vCPUs (Intel Xeon).", "phono3py and FourPhonon, phonon Boltzmann transport with three-phonon scattering and randomly sampled four-phonon processes, after a fit of force constants to given forces (16 atoms, 441 three-phonon q-points): 3.0 min on 16 vCPUs (AMD EPYC).", "Together these used 11 vCPU-hours."]}}